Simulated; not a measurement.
{"formula": "In2MoO4(TeO3)2", "space_group": "P2_1/c", "property": "refractive index and optical absorption", "method": {"name": "r²SCAN+rVV10 by independent particles, moved to HSE06's gap, without excitons, local fields, phonons or spin–orbit coupling", "program": "dft", "known_error": "In our tests on 54 crystals with direct gaps over 1.2 eV, it missed the refractive index measured below the gap by 3% on average, while Abbe numbers were about a quarter too high, and absorption near the edge was often only half the measured."}, "notes": ["If p, d or f levels of Te form a band edge, spin–orbit coupling mixes them, which can brighten a weak or forbidden transition, though not one that parity forbids, and can shrink the spread between polarisations.", "The onsets share the error of HSE06's gap. In our tests on 25 oxides of early transition metals to which it gave 2 to 4 eV, HSE06 missed the measured gap, mostly an edge of absorption, by 0.4 eV on average, and was usually too wide.", "Coordinates of k are in the reciprocal axes of the conventional cell.", "The remaining notes are on the crystal's structure and ground state.", "In a wide-gap oxide of Ti, V, Nb, Ta, Mo or W, the gap in r²SCAN+rVV10 is typically 0 to 15% below the measured edge of absorption, by our tests."], "structure": {"cell": {"a": 11.97, "b": 5.342, "c": 16.881, "beta": 131.83}, "sites": [["In", "4e", 0.0312, 0.2079, 0.1863], ["In", "4e", 0.1811, 0.7408, 0.1252], ["Mo", "4e", 0.3304, 0.7303, 0.3924], ["Te", "4e", 0.1879, 0.1945, 0.4657], ["Te", "4e", 0.3923, 0.2346, 0.7649], ["O", "4e", 0.0163, 0.1044, 0.9153], ["O", "4e", 0.0824, 0.0486, 0.3256], ["O", "4e", 0.1023, 0.5926, 0.9791], ["O", "4e", 0.189, 0.5306, 0.3732], ["O", "4e", 0.2067, 0.0759, 0.7186], ["O", "4e", 0.2549, 0.5686, 0.779], ["O", "4e", 0.2757, 0.0848, 0.134], ["O", "4e", 0.393, 0.5825, 0.9989], ["O", "4e", 0.3973, 0.5571, 0.2021], ["O", "4e", 0.48, 0.5783, 0.418]], "relaxed_in": "r²SCAN+rVV10", "starting_structure": "a measured one from the Crystallography Open Database"}, "values": {"refractive_index_at_long_wavelengths": 2.17, "electronic_permittivity": 4.69, "refractive_index_at_589_nm": 2.24, "refractive_index_at_589_nm_by_polarisation": {"at 62° from a": 2.14, "along b": 2.27, "at 20° from c": 2.31}, "birefringence_at_long_wavelengths": 0.15, "birefringence_at_589_nm": 0.178, "abbe_number": 21, "onset_of_direct_absorption_at_1_per_μm_eV": 3.99, "onset_above_band_gap_eV": 0.07, "onset_of_direct_absorption_at_10_per_μm_eV": 4.12, "direct_absorption_at_589_nm_per_μm": 0, "efficiency_of_an_ideal_solar_cell_0.5_μm_thick_by_direct_absorption_percent": 0.0}, "ground_state": {"method": "r²SCAN+rVV10", "program": "dft", "energy_above_hull_meV_per_atom": 0, "magnetic_order": "none"}, "notes_on_the_results": {"notes": ["Every transition is moved up by 0.83 eV, which makes the least direct gap 3.99 eV, as in HSE06. The band gap in HSE06 is 3.92 eV, and without phonons nothing is absorbed between the two.", "The transition across r²SCAN+rVV10's least direct gap, at a point near k = (0.1, 0.03, 0.12), is weak: its Kane energy 2|p|²/m is 0.79 eV, as a mean over polarisations. The first transition at that point whose mean Kane energy is 1 eV or more lies 1.16 eV higher.", "Some polarisation reaches 1 per μm at 3.99 eV, and at 4.08 eV all of them do, a spread of 0.09 eV.", "Up to 11 eV, the mean ε₂, smoothed, has peaks of 2.7 at 4.4 eV and 5.6 at 8.1 eV."]}, "run_times": {"this_property": ["HSE06 single point with band energies (60 atoms, 8 k-points, bands at 2 k-points): 3.0 min on 32 vCPUs (AMD EPYC).", "r²SCAN+rVV10 single point with independent-particle optics, 2 runs (60 atoms, 24 k-points): 64 s (1 k-point for the optics, 112 empty bands) and 27 min (194 empty bands) on 16 vCPUs (Intel Xeon).", "Together these used 9.0 vCPU-hours."]}}